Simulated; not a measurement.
{"formula": "BaCu2F8", "space_group": "C2", "property": "orbital make-up of the electronic states", "method": {"name": "r²SCAN, with Löwdin's projections of the states", "program": "our DFT code", "known_error": "In our tests on 61 crystals, our DFT code and VASP agreed within 0.05 eV on a centre and 1 point on a share nine times in ten, but another choice of orbitals often changes a share by 10 to 60% of itself, and typically moves a centre by 0.1 eV, or by 0.3 for an early metal's d and 0.7 for a metal's p."}, "notes": ["Our DFT code projects the states on free atoms' orbitals, made orthogonal by Löwdin's method, and our own script averages over energy, so counts and shares are approximate.", "A shell's centre is the mean energy of the middle 80% of its filled states, over all its element's atoms, and its marks are the means around their 10% and 90% points. Its count includes its share of the bonds, so a formally empty shell has one too.", "What a shell has below the lowest energy that is counted, as in the 2s bands of N, O and F, is left out, so its count can be short.", "Energies are from the valence-band top, and states are counted down to −12 eV, or −17 for Ba 5p. A shell may have gaps between its marks, so its centre is a mean and needn't be a level. Weight in a distant band can pull a mark far out, and the centre too.", "The shares of the highest filled and the lowest empty state are means over any states that are degenerate with them. Those within 0.3 eV can differ, since a flatter band nearby can outweigh that state.", "The rest of the states lies in shells that aren't named, such as most elements' outer s, or in no orbital, as between the atoms. Most metals' empty p shells aren't projected on, so their neighbours' counts and shares take in part of that weight.", "The empty d shell of Ba is projected on for the shares, and not for the counts.", "The d shell of Ba is wide enough to take in part of the neighbours' states, so its weight in the filled states can be too high.", "These states are calculated without spin–orbit coupling, which would split Ba 5p.", "The remaining notes are on the crystal's structure and ground state.", "In our tests on oxides and fluorides of Cu or Ag that is beyond divalent, the gap in r²SCAN was typically 45 to 65% narrower than HSE06's, which may itself be too wide."], "structure": {"cell": {"a": 12.422, "b": 5.166, "c": 5.544, "beta": 112.14}, "sites": [["Ba", "2a", 0, 0, 0], ["Cu", "4c", 0.2479, 0.0694, 0.7447], ["F", "4c", 0.1072, 0.1801, 0.6924], ["F", "4c", 0.1096, 0.4564, 0.1944], ["F", "4c", 0.1922, 0.9054, 0.4419], ["F", "4c", 0.1947, 0.7482, 0.9613]], "relaxed_in": "r²SCAN", "starting_structure": "a calculated one from the Alexandria database"}, "values": {"filled_shells": {"Ba 5p": {"electrons_per_atom": 6.0, "centre_eV": -9.55, "lower_mark_eV": -9.6, "upper_mark_eV": -8.6}, "Cu 3d": {"electrons_per_atom": 8.8, "centre_eV": -2.49, "lower_mark_eV": -5.1, "upper_mark_eV": -0.4}, "F 2p": {"electrons_per_atom": 5.6, "centre_eV": -2.66, "lower_mark_eV": -5.0, "upper_mark_eV": -0.8}}, "shares_within_0.3_eV_of_the_valence_band_top_percent": {"Cu 3d": 58, "F 2p": 38, "the rest": 4}, "shares_within_0.3_eV_of_the_conduction_band_bottom_percent": {"F 2p": 49, "Cu 3d": 48, "Ba 5d": 1, "the rest": 3}, "shares_of_the_highest_filled_state_percent": {"Cu 3d": 55, "F 2p": 40, "the rest": 5}, "shares_of_the_lowest_empty_state_percent": {"Cu 3d": 49, "F 2p": 47, "Ba 5d": 1, "the rest": 4}}, "ground_state": {"method": "r²SCAN", "program": "our DFT code", "energy_above_hull_meV_per_atom": 64, "magnetic_order": "none"}, "notes_on_the_results": {"notes": ["The highest energy at which Ba 5p holds most of the states is −9.44 eV, and the next band begins 3.65 eV above that."]}, "run_times": {"this_property": ["Our DFT code, r²SCAN single point with density of states, 2 runs (11 atoms, 180 k-points, 1,584-point k-mesh for the density of states): 39 to 58 s each on 16 vCPUs (AMD EPYC).", "Of these, the runs added for the analysis of the shells (methods run: r²SCAN) used 15 vCPU-minutes.", "Of these, the runs added for the analysis of the band edges (methods run: r²SCAN) used 10 vCPU-minutes.", "A calculation may also rest on runs that weren't added for it."]}}